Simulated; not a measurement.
{"fragment": "Zn(iPr-amd)(C2H5)", "formula": "ZnC10H22N2", "abbreviations": {"iPr-amd": "N,N'-diisopropylacetamidinate, C8H17N2"}, "face": "Co(0001)", "about": "Part of a network of reactions for the thermal atomic layer deposition of Co on itself. The slab was cut from the crystal at rev-vdW-DF2's lattice (a = 2.478, c = 4.003 Å), and is 6.0 Å thick, with its lowest 50% of atoms held. It's a magnet in rev-vdW-DF2, with up to 1.7 μB on an atom, and the learned potentials that proposed its structures take no spin. In rev-vdW-DF2's tests of this slab with Cl, CO and an adatom, a finer k-mesh than the energies' moved an energy of adsorption by up to 0.02 eV (1.2%), a wider cell (where the site was the same) by 0.01 eV (0.7%), and more held layers by 0.02 eV (0.9%), where the percentages are of those energies' mean size. r²SCAN+rVV10 makes the clean slab a stronger magnet than rev-vdW-DF2 does (1.80 μB an atom against 1.67), and can stand apart on it: counted from CH₄ and H₂, it puts a C atom 0.67 eV higher, against at most 0.13 on the pure metals without spin.", "method": "Plane-wave PAW DFT. rev-vdW-DF2 made the structures and vibrations, from starts that learned potentials proposed, and r²SCAN+rVV10, optB88-vdW and RPBE are single points on those structures. optB88-vdW is close kin to rev-vdW-DF2, so their agreement shows little, and RPBE has no dispersion, so it binds large fragments too weakly. A star marks what is adsorbed. Each fragment is alone in its cell on a clean face, where a film that grows is crowded and rough. Energies are electronic, with no zero-point energy unless they say so. The slab is Co100, with its lowest 50 atoms held, in a cell of 1.33 nm² by 25 Å, with a dipole correction. Its k-mesh is 2×2 shifted for structures and 2×2 shifted for energies, which are extrapolated from a Gaussian smearing of 0.2 eV. Each energy had a search for lower electronic states. rev-vdW-DF2's also tested for a magnet, and the other methods have spin only where it found one. Free molecules and solids were relaxed in rev-vdW-DF2 too, in cells and meshes of their own, and each method has one cutoff for them and the slab. Atoms count as bonded within 1.22 times the sum of their covalent radii plus 0.1 Å, and hollows of different stacking aren't told apart. Wavenumbers are with the slab held still, so by the reduced mass the stretch of a bond to one of its atoms is too low, by up to about half where that atom is much the lighter.", "search": "The learned potential PET-MAD relaxed 112 starts, which were made by docking it at random sites. It then tried 96 changes to the lowest. Another learned potential relaxed 144 more starts. DFT relaxed 4 of the proposed structures.", "known_errors": ["Against 9 binding energies of H, O and small molecules on Ru, Rh and Ir, derived from measurements, the mean absolute error was 0.33 eV (29% of the mean size) in rev-vdW-DF2, 0.49 (43%) in r²SCAN+rVV10, 0.33 (29%) in optB88-vdW and 0.29 (25%) in RPBE. In rev-vdW-DF2, all of them were too strong. RPBE's error is mostly that of NH₃ and two alkanes, which it binds too weakly or not at all. In rev-vdW-DF2, 7 differences between them of over 0.2 eV (0.61 on average) were 25% off, and 100% had the right sign. So rev-vdW-DF2 missed our pass mark (0.2 eV and 25%, with differences under 50% off and 85% right in sign). Trends between faces are barely tested. No measured case had a halogen, a precursor or a large ligand, or was on Mo or a compound.", "In all 26 whole reactions that were checked against tabulated enthalpies (of metal halides, carbonyls and RuO₄), all four methods put the way from the gaseous precursor to the film too far uphill, by a mean 1.6 to 1.9 eV a molecule (47% to 57% of the mean size). Their spread doesn't show this error, and how it's shared among the steps is unknown.", "A random 75 early fragments were searched again, about three times as hard and from another seed. In rev-vdW-DF2 that found a state over 0.1 eV lower (3% of a mean formation energy) in 6 of them, by at most 0.8 eV. The larger ones among them had had about 50 to 65 starts on PET-MAD, where later ones have 112."], "first_starts_that_became_something_else_on_PET-MAD": {"Zn(iPr-amd)* + C2H5*": 19, "Zn(C2H5)* + iPr-amd*": 16, "Zn(CH3CH(CH3)NC(CH2)NCH(CH3)CH3)(C2H5)* + H*": 12, "Zn(CH3CH(CH3)NC(CH)NCH(CH3)CH3)(C2H5)* + 2 H*": 1, "others": 3}, "adsorption_energy_eV": {"reaction": "Zn(iPr-amd)(C2H5)(g) → Zn(iPr-amd)(C2H5)*", "rev-vdW-DF2": -2.22, "r²SCAN+rVV10": -2.64, "optB88-vdW": -2.38, "RPBE": 0.42, "range": "3.06 eV, 160% of their mean size (0.42 eV without RPBE)", "signs": "differ, but only by RPBE's"}, "formation_energy_eV": {"reaction": "Zn(solid) + 10 CH4(g) + 2 NH3(g) → Zn(iPr-amd)(C2H5)* + 12 H2(g)", "rev-vdW-DF2": 6.53, "r²SCAN+rVV10": 7.27, "optB88-vdW": 6.23, "RPBE": 10.81, "range": "4.58 eV, 59% of their mean size (1.04 eV without RPBE)", "signs": "agree"}, "desorption": {"about": "Whole, by detailed balance with an ideal gas, assuming that every collision sticks with no barrier, on 15 sites a nm². It may react sooner. The adsorbate's atoms vibrate harmonically on a rigid slab, with imaginary modes and those under 50 cm⁻¹ raised to that, which understates the entropy of what is loosely bound.", "°C": [200, 300, 400], "rev-vdW-DF2_zero_point_change_on_adsorbing_eV": -0.01, "free_energy_of_adsorption_at_10_Pa_eV": {"rev-vdW-DF2": [-0.6, -0.26, 0.07], "r²SCAN+rVV10": [-1.02, -0.68, -0.34], "optB88-vdW": [-0.76, -0.42, -0.09]}, "log10_rate_constant_per_s": {"rev-vdW-DF2": [-2.6, 1.4, 4.2], "r²SCAN+rVV10": [-7.1, -2.3, 1.1], "optB88-vdW": [-4.4, 0.0, 3.0], "range": [4.5, 3.7, 3.1]}, "unbound_at_this_structure_or_too_weakly_bound_for_a_rate_in": ["RPBE"]}, "in_rev-vdW-DF2": {"bonded": "Zn to 3 Co; N to 2 Co", "bonds_to_the_slab_Å": {"Zn1–Co(s)": [2.54, 2.55, 2.68], "N14–Co(s)": [2.03, 2.07]}, "own_bonds_Å": {"Zn1–C2": 2.01, "C2–C5": 1.52, "C9–C13": 1.51, "C13–N14": 1.42, "N14–C15": 1.51, "C15–C17": 1.52, "C15–C21": 1.53, "Zn1–N25": 2.1, "C13–N25": 1.3, "N25–C26": 1.48, "C26–C28": 1.53, "C26–C32": 1.52}, "bader_charge_e": -0.17, "bader_charges_e": {"Zn1": 0.61, "C2": -0.26, "C5": 0.03, "C9": 0.0, "C13": 0.93, "N14": -1.03, "C15": 0.3, "C17": 0.01, "C21": 0.01, "N25": -1.14, "C26": 0.34, "C28": 0.03, "C32": 0.01}, "work_function_eV": {"clean": 5.22, "with_it": 3.99}, "d_band_centre_of_the_bonded_atoms_when_clean_eV": -1.39, "moment_of_the_cell_μB": {"clean": 165.6, "with_it": 164.82}, "largest_move_of_a_slab_atom_Å": 0.17, "wavenumbers_cm-1": "45 54 56 68 82 84 85 89 105 122 123 130 147 163 168 199 217 221 223 232 243 254 274 298 307 314 378 393 429 452 462 491 550 596 607 651 754 809 861 873 883 892 899 918 925 931 943 990 997 1012 1085 1090 1103 1110 1116 1131 1144 1193 1202 1204 1285 1327 1336 1340 1346 1354 1358 1366 1367 1400 1405 1411 1416 1424 1426 1427 1429 1438 1440 1443 1448 1453 1525 2622 2883 2902 2912 2914 2929 2929 2932 2936 2948 2956 2971 2975 2980 2988 2999 3005 3006 3009 3016 3021 3057", "poses_and_their_eV_above_it_on_the_structures_mesh": [["Zn to 3 Co; N to 2 Co", 0.0], ["Zn to 3 Co; N to 2 Co", 0.08], ["Zn to 3 Co; C to 1 Co; N to 1 Co; N to 2 Co", 0.18]], "structure_Å": "Zn1 0.00 0.00 2.17; C2 1.19 -0.95 3.48; H3 1.09 -0.40 4.44; H4 2.23 -0.79 3.13; C5 0.90 -2.44 3.65; H6 1.60 -2.92 4.36; H7 0.99 -2.98 2.69; H8 -0.12 -2.62 4.03; C9 -2.57 3.41 3.19; H10 -2.43 4.42 2.78; H11 -2.52 3.46 4.29; H12 -3.59 3.09 2.92; C13 -1.56 2.45 2.63; N14 -0.52 2.94 1.80; C15 0.55 3.64 2.60; H16 1.33 3.95 1.85; C17 1.27 2.71 3.56; H18 0.60 2.33 4.35; H19 1.71 1.85 3.02; H20 2.10 3.25 4.05; C21 0.13 4.94 3.29; H22 -0.44 5.59 2.60; H23 1.03 5.48 3.60; H24 -0.48 4.75 4.19; N25 -1.58 1.17 2.90; C26 -2.58 0.61 3.83; H27 -3.51 1.21 3.78; C28 -2.02 0.67 5.26; H29 -1.76 1.70 5.55; H30 -1.11 0.05 5.33; H31 -2.75 0.28 5.97; C32 -2.92 -0.82 3.44; H33 -2.03 -1.46 3.43; H34 -3.38 -0.87 2.44; H35 -3.64 -1.25 4.16; Co(s) -1.21 -0.39 -0.04; Co(s) 1.29 -0.38 0.01; Co(s) 0.05 1.79 0.17; Co(s) -1.18 3.88 0.12"}, "run_times": ["a search for a fragment's poses with the learned potential PET-MAD (135 atoms): 2,094 s on 16 vCPUs (Intel Xeon).", "relaxations with a learned potential, and not DFT (135 atoms): 39 s on one shared H100.", "rev-vdW-DF2 relaxation of a slab, 5 runs (100 to 135 atoms): 225 to 3,651 s each on 16 vCPUs (AMD EPYC, Intel Xeon).", "rev-vdW-DF2 single point on a slab, with a search for lower electronic states, 3 runs (100 to 135 atoms): 552 to 727 s each on 16 vCPUs (Intel Xeon).", "r²SCAN+rVV10 single point on a slab, with a search for lower electronic states, 2 runs (100 to 135 atoms): 836 to 1,295 s each on 16 vCPUs (AMD EPYC, Intel Xeon).", "optB88-vdW single point on a slab, with a search for lower electronic states, 2 runs (100 to 135 atoms): 289 to 411 s each on 16 vCPUs (AMD EPYC).", "RPBE single point on a slab, with a search for lower electronic states, 2 runs (100 to 135 atoms): 297 to 352 s each on 16 vCPUs (AMD EPYC).", "rev-vdW-DF2 force constants of an adsorbate by finite differences in the DFT code, 6 runs (135 atoms): 2,076 to 4,145 s each on 16 vCPUs (AMD EPYC, Intel Xeon)."]}